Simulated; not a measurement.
{"formula": "Sc2RhPd5", "space_group": "Pbam", "property": "orbital make-up of the electronic states", "method": {"name": "r²SCAN, with Löwdin's projections of the states", "program": "our DFT code", "known_error": "In our tests on 61 crystals, our DFT code and VASP agreed within 0.05 eV on a centre and 1 point on a share nine times in ten, but another choice of orbitals often changes a share by 10 to 60% of itself, and typically moves a centre by 0.1 eV, or by 0.3 for an early metal's d and 0.7 for a metal's p."}, "notes": ["Our DFT code projects the states on free atoms' orbitals, made orthogonal by Löwdin's method, and our own script averages over energy, so counts and shares are approximate.", "A shell's centre is the mean energy of the middle 80% of its filled states, over all its element's atoms, and its marks are the means around their 10% and 90% points. Its count includes its share of the bonds, so a formally empty shell has one too.", "Energies are from the Fermi level, and states are counted down to −12 eV, or −17 for Sc 3d. A shell may have gaps between its marks, so its centre is a mean and needn't be a level. Weight in a distant band can pull a mark far out, and the centre too.", "Densities of states are of both spins, and are converged to about 5%, except beside narrow peaks and in dips. Those at the Fermi level are averaged over about 0.1 eV, so beside a steep edge they take in its tail.", "The rest of the states lies in shells that aren't named, such as most elements' outer s, or in no orbital, as between the atoms. Most metals' empty p shells aren't projected on, so their neighbours' counts and shares take in part of that weight.", "The d shell of Sc is wide enough to take in part of the neighbours' states, so its weight in the filled states and at the Fermi level can be too high."], "values": {"filled_shells": {"Sc 3d": {"electrons_per_atom": 1.7, "centre_eV": -2.56, "lower_mark_eV": -4.5, "upper_mark_eV": -0.4}, "Rh 4d": {"electrons_per_atom": 8.4, "centre_eV": -2.03, "lower_mark_eV": -4.2, "upper_mark_eV": -0.5}, "Pd 4d": {"electrons_per_atom": 9.3, "centre_eV": -2.89, "lower_mark_eV": -4.5, "upper_mark_eV": -1.1}}, "states_at_the_fermi_level_per_eV_per_atom": 0.8, "mean_states_per_eV_per_atom_in_ranges_from_the_fermi_level": {"−1.5 to 0 eV": 1.11, "−0.3 to 0 eV": 0.99, "0 to 0.3 eV": 0.67, "0 to 1.5 eV": 0.24}, "shares_at_the_fermi_level_percent": {"Pd 4d": 44, "Rh 4d": 26, "Sc 3d": 13, "the rest": 18}, "states_at_the_fermi_level_per_eV_per_atom_of_its_element": {"Sc 3d": 0.4, "Rh 4d": 1.65, "Pd 4d": 0.57}}, "structure": {"cell": {"a": 5.61, "b": 11.235, "c": 3.945}, "sites": [["Sc", "4g", 0.2432, 0.1217, 0], ["Rh", "2b", 0, 0, 0.5], ["Pd", "2d", 0, 0.5, 0.5], ["Pd", "4g", 0.249, 0.8752, 0], ["Pd", "4h", 0.0002, 0.2504, 0.5]], "relaxed_in": "r²SCAN", "starting_structure": "a calculated one from the Alexandria database"}, "ground_state": {"method": "r²SCAN", "program": "our DFT code", "energy_above_hull_meV_per_atom": 37, "magnetic_order": "none"}, "notes_on_the_results": {"notes": ["Within 1.5 eV of the Fermi level the density of states, per eV and atom and averaged over about 0.1 eV, is highest (2.01) at the lower end of that range. Within 1.5 eV of the Fermi level it is lowest (0.051) at +1.25 eV."]}, "run_times": {"this_property": ["Our DFT code, r²SCAN single point with density of states (16 atoms, 252 k-points, 1,224-point k-mesh for the density of states): 2.0 min on 16 vCPUs (Intel Xeon)."]}}